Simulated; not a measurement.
{"series": "Selective deposition: a molecule's loss from a layer of SiMe₃(NEt₂) [(diethylamino)trimethylsilane] on each surface, by H₂ [hydrogen]", "what_changes": "the surface", "about": "These values are gathered from the members' own records, and the series may have further members that aren't given here. A pair of members is compared in the methods that have both. The methods disagree on it if two put it in opposite orders, each by more than any stated margin, and it's otherwise too close to tell if one is within that margin. Signs are counted likewise. A percentage is null where the mean size is within the margin. Agreement between methods doesn't show that they're right.", "quantities": [{"quantity": "the energy of the fastest reaction's top, from the reactants, in eV", "methods_and_checks": ["Each member is the first loss from one small, full layer, of a molecule from its better-held half (or of the nearest pairs, for a disulfide). A molecule's going back as it came is left out of the losses by heat. Which sorts were searched depends on what lies near those molecules, such as a proton of the face's, so a difference between members may be their packings' doing. A lower path, or another reaction altogether, may exist. Plane-wave PAW DFT on slabs in the DFT code. Learned potentials proposed the structures, r²SCAN+rVV10 converged them, and any other method is a single point on those. Energies have no zero-point terms. The fastest of the searched reactions is taken for each member, by transition-state theory at 250 °C and 10 Pa, so its sort can change along the series. No rate can exceed the gas's collisions with a site. A star marks what is bound to the surface, and an amorphous face is one small patch, whose sites may not be typical. A product can fall back until its by-product leaves, or until a further step uses it up, which is assumed to take a second. An H atom that splits off an arriving molecule on a metal is assumed not to return. This method's transition states missed our check against measurements: r²SCAN+rVV10 put 18 of 19, mostly of small molecules on silicon and metals, lower against the gas than experiments do, and was off by 0.38 eV on average (76% of their mean size, or 3.7 decades in a rate at 250 °C), and rev-vdW-DF2 by 0.30 eV (59%). A second check judged r²SCAN+rVV10's mean errors by pass marks that we fixed beforehand. Its measurements are mostly of small molecules, and its desorptions mostly of weakly bound ones, near 200 K. The 55 free-energy barriers to desorption from metals were 22% off, mostly too high, which passes, but is no better than guessing one value for all (rev-vdW-DF2 was 30% off, mostly too low, and misses). Without Au and Ag r²SCAN+rVV10's error is 32%, which would miss. The 31 on bare oxides and graphite were 18% off, which passes (rev-vdW-DF2 was 29% off, and misses). The 20 prefactors of desorption were 1.5 decades off, mostly too high, which only just passes, but is no better than guessing one value for all. The 16 free-energy barriers to a first reaction on metals were 26% off, mostly too low, which misses (rev-vdW-DF2 was 26% off, mostly too low, and misses). The 14 free-energy barriers to a layer's decomposition on metals were 51% off, mostly too high, which misses, and is no better than guessing one value for all (rev-vdW-DF2 was 50% off, and misses). The worst was four times too high, in a perfect layer that left its fragments no free site, and 3 more layers gave no value. The 10 chances that a precursor reacts at a collision were 4.2 decades off, too high in 8, which misses, and is no better than guessing one value for all (rev-vdW-DF2 was 4.0 decades off, too high in 8, and misses). About half of those references are our estimates from the dose that saturates a face, whereas the calculation is for its best site. The 12 chances that H₂ or CH₄ reacts at a collision with a metal were 1.6 decades off, too high in 12, which passes (rev-vdW-DF2 was 1.0 decades off, too high in 10, and passes). The 43 full layers' densities were 27% off, which misses. On metals the outcome was right for 42 of 43 molecules that react on heating, and 18 of 27 that leave whole, which misses. Another 5 of its slowest cases hadn't ended. No rate was checked for a precursor of Mo, Ru or Hf, on a native oxide, or for any precursor on a layer. These are calculated steps on ideal slabs, and no forecast of whether or where a film grows, even where the methods agree. A rule that we built on such steps called 22 of 50 published cases of selective deposition rightly (44%), where always saying “no selectivity” gets 25."], "members": [{"member": "amorphous Al₂O₃ with 7.2 OH per nm²", "note": "C₃H₉OSi* + H₂ → C₃H₁₀OSi + H*. In r²SCAN+rVV10 its products lie 0.67 eV above that top, which can matter more to its rate.", "r²SCAN+rVV10": 1.57, "optB88-vdW": 1.69, "HSE06-D3(BJ)": 1.52, "ωB97M-V": 1.67}, {"member": "amorphous SiO₂ with 4.1 OH per nm²", "note": "C₃H₉Si* + H₂ → C₃H₁₀Si + H*. The layer is crowded, in that its weakest molecule gains 0.4 eV less than a lone one in r²SCAN+rVV10. Any one molecule's loss can relieve that, so a fast loss may only thin the layer.", "r²SCAN+rVV10": 2.46, "rev-vdW-DF2": 2.38, "optB88-vdW": 2.44, "HSE06-D3(BJ)": 2.45, "ωB97M-V": 2.59}, {"member": "bare Mo(110)", "note": "C₃H₉Si* + H₂ → C₃H₁₀Si + H*. Another proposed path, which might be lower, came to nothing in DFT. Its saddle is very loose, or another motion's. Its cell is the wider one.", "rev-vdW-DF2": 0.56, "optB88-vdW": 0.57}, {"member": "methylated amorphous SiO₂ (a model of SiOCH), with 2.8 Si–CH₃ and 1.4 OH per nm²", "note": "C₃H₉Si* + H₂ → C₃H₁₀Si + H*.", "r²SCAN+rVV10": 2.55, "rev-vdW-DF2": 2.49, "optB88-vdW": 2.52, "HSE06-D3(BJ)": 2.55, "ωB97M-V": 2.67}]}, {"quantity": "the fastest reaction's barrier from the bound molecule, in eV", "methods_and_checks": ["Each member is the first loss from one small, full layer, of a molecule from its better-held half (or of the nearest pairs, for a disulfide). A molecule's going back as it came is left out of the losses by heat. Which sorts were searched depends on what lies near those molecules, such as a proton of the face's, so a difference between members may be their packings' doing. A lower path, or another reaction altogether, may exist. Plane-wave PAW DFT on slabs in the DFT code. Learned potentials proposed the structures, r²SCAN+rVV10 converged them, and any other method is a single point on those. Energies have no zero-point terms. The fastest of the searched reactions is taken for each member, by transition-state theory at 250 °C and 10 Pa, so its sort can change along the series. No rate can exceed the gas's collisions with a site. A star marks what is bound to the surface, and an amorphous face is one small patch, whose sites may not be typical. A product can fall back until its by-product leaves, or until a further step uses it up, which is assumed to take a second. An H atom that splits off an arriving molecule on a metal is assumed not to return. This method's transition states missed our check against measurements: r²SCAN+rVV10 put 18 of 19, mostly of small molecules on silicon and metals, lower against the gas than experiments do, and was off by 0.38 eV on average (76% of their mean size, or 3.7 decades in a rate at 250 °C), and rev-vdW-DF2 by 0.30 eV (59%). A second check judged r²SCAN+rVV10's mean errors by pass marks that we fixed beforehand. Its measurements are mostly of small molecules, and its desorptions mostly of weakly bound ones, near 200 K. The 55 free-energy barriers to desorption from metals were 22% off, mostly too high, which passes, but is no better than guessing one value for all (rev-vdW-DF2 was 30% off, mostly too low, and misses). Without Au and Ag r²SCAN+rVV10's error is 32%, which would miss. The 31 on bare oxides and graphite were 18% off, which passes (rev-vdW-DF2 was 29% off, and misses). The 20 prefactors of desorption were 1.5 decades off, mostly too high, which only just passes, but is no better than guessing one value for all. The 16 free-energy barriers to a first reaction on metals were 26% off, mostly too low, which misses (rev-vdW-DF2 was 26% off, mostly too low, and misses). The 14 free-energy barriers to a layer's decomposition on metals were 51% off, mostly too high, which misses, and is no better than guessing one value for all (rev-vdW-DF2 was 50% off, and misses). The worst was four times too high, in a perfect layer that left its fragments no free site, and 3 more layers gave no value. The 10 chances that a precursor reacts at a collision were 4.2 decades off, too high in 8, which misses, and is no better than guessing one value for all (rev-vdW-DF2 was 4.0 decades off, too high in 8, and misses). About half of those references are our estimates from the dose that saturates a face, whereas the calculation is for its best site. The 12 chances that H₂ or CH₄ reacts at a collision with a metal were 1.6 decades off, too high in 12, which passes (rev-vdW-DF2 was 1.0 decades off, too high in 10, and passes). The 43 full layers' densities were 27% off, which misses. On metals the outcome was right for 42 of 43 molecules that react on heating, and 18 of 27 that leave whole, which misses. Another 5 of its slowest cases hadn't ended. No rate was checked for a precursor of Mo, Ru or Hf, on a native oxide, or for any precursor on a layer. These are calculated steps on ideal slabs, and no forecast of whether or where a film grows, even where the methods agree. A rule that we built on such steps called 22 of 50 published cases of selective deposition rightly (44%), where always saying “no selectivity” gets 25."], "members": [{"member": "amorphous Al₂O₃ with 7.2 OH per nm²", "note": "C₃H₉OSi* + H₂ → C₃H₁₀OSi + H*. In r²SCAN+rVV10 its products lie 0.67 eV above that top, which can matter more to its rate.", "r²SCAN+rVV10": 1.63, "rev-vdW-DF2": 1.67, "optB88-vdW": 1.77, "HSE06-D3(BJ)": 1.59, "ωB97M-V": 1.74}, {"member": "amorphous SiO₂ with 4.1 OH per nm²", "note": "C₃H₉Si* + H₂ → C₃H₁₀Si + H*. The layer is crowded, in that its weakest molecule gains 0.4 eV less than a lone one in r²SCAN+rVV10. Any one molecule's loss can relieve that, so a fast loss may only thin the layer.", "r²SCAN+rVV10": 2.48, "rev-vdW-DF2": 2.42, "optB88-vdW": 2.49, "HSE06-D3(BJ)": 2.49, "ωB97M-V": 2.62}, {"member": "bare Mo(110)", "note": "C₃H₉Si* + H₂ → C₃H₁₀Si + H*. Another proposed path, which might be lower, came to nothing in DFT. Its saddle is very loose, or another motion's. Its cell is the wider one.", "rev-vdW-DF2": 0.7, "optB88-vdW": 0.68}, {"member": "methylated amorphous SiO₂ (a model of SiOCH), with 2.8 Si–CH₃ and 1.4 OH per nm²", "note": "C₃H₉Si* + H₂ → C₃H₁₀Si + H*.", "r²SCAN+rVV10": 2.62, "rev-vdW-DF2": 2.57, "optB88-vdW": 2.64, "HSE06-D3(BJ)": 2.64, "ωB97M-V": 2.76}]}, {"quantity": "the fastest reaction's effective free-energy barrier G at 250 °C and 10 Pa, in eV, such that its rate for a site is (kT/h) exp(−G/kT)", "methods_and_checks": ["Each member is the first loss from one small, full layer, of a molecule from its better-held half (or of the nearest pairs, for a disulfide). A molecule's going back as it came is left out of the losses by heat. Which sorts were searched depends on what lies near those molecules, such as a proton of the face's, so a difference between members may be their packings' doing. A lower path, or another reaction altogether, may exist. Plane-wave PAW DFT on slabs in the DFT code. Learned potentials proposed the structures, r²SCAN+rVV10 converged them, and any other method is a single point on those. Energies have no zero-point terms. The fastest of the searched reactions is taken for each member, by transition-state theory at 250 °C and 10 Pa, so its sort can change along the series. No rate can exceed the gas's collisions with a site. A star marks what is bound to the surface, and an amorphous face is one small patch, whose sites may not be typical. A product can fall back until its by-product leaves, or until a further step uses it up, which is assumed to take a second. An H atom that splits off an arriving molecule on a metal is assumed not to return. This method's transition states missed our check against measurements: r²SCAN+rVV10 put 18 of 19, mostly of small molecules on silicon and metals, lower against the gas than experiments do, and was off by 0.38 eV on average (76% of their mean size, or 3.7 decades in a rate at 250 °C), and rev-vdW-DF2 by 0.30 eV (59%). A second check judged r²SCAN+rVV10's mean errors by pass marks that we fixed beforehand. Its measurements are mostly of small molecules, and its desorptions mostly of weakly bound ones, near 200 K. The 55 free-energy barriers to desorption from metals were 22% off, mostly too high, which passes, but is no better than guessing one value for all (rev-vdW-DF2 was 30% off, mostly too low, and misses). Without Au and Ag r²SCAN+rVV10's error is 32%, which would miss. The 31 on bare oxides and graphite were 18% off, which passes (rev-vdW-DF2 was 29% off, and misses). The 20 prefactors of desorption were 1.5 decades off, mostly too high, which only just passes, but is no better than guessing one value for all. The 16 free-energy barriers to a first reaction on metals were 26% off, mostly too low, which misses (rev-vdW-DF2 was 26% off, mostly too low, and misses). The 14 free-energy barriers to a layer's decomposition on metals were 51% off, mostly too high, which misses, and is no better than guessing one value for all (rev-vdW-DF2 was 50% off, and misses). The worst was four times too high, in a perfect layer that left its fragments no free site, and 3 more layers gave no value. The 10 chances that a precursor reacts at a collision were 4.2 decades off, too high in 8, which misses, and is no better than guessing one value for all (rev-vdW-DF2 was 4.0 decades off, too high in 8, and misses). About half of those references are our estimates from the dose that saturates a face, whereas the calculation is for its best site. The 12 chances that H₂ or CH₄ reacts at a collision with a metal were 1.6 decades off, too high in 12, which passes (rev-vdW-DF2 was 1.0 decades off, too high in 10, and passes). The 43 full layers' densities were 27% off, which misses. On metals the outcome was right for 42 of 43 molecules that react on heating, and 18 of 27 that leave whole, which misses. Another 5 of its slowest cases hadn't ended. No rate was checked for a precursor of Mo, Ru or Hf, on a native oxide, or for any precursor on a layer. These are calculated steps on ideal slabs, and no forecast of whether or where a film grows, even where the methods agree. A rule that we built on such steps called 22 of 50 published cases of selective deposition rightly (44%), where always saying “no selectivity” gets 25."], "members": [{"member": "amorphous Al₂O₃ with 7.2 OH per nm²", "note": "C₃H₉OSi* + H₂ → C₃H₁₀OSi + H*. In r²SCAN+rVV10 its products lie 0.67 eV above that top, which can matter more to its rate. In r²SCAN+rVV10 that rate is 10^-14.2 s⁻¹.", "r²SCAN+rVV10": 2.83, "rev-vdW-DF2": 2.79, "optB88-vdW": 2.98, "HSE06-D3(BJ)": 2.8, "ωB97M-V": 2.89}, {"member": "amorphous SiO₂ with 4.1 OH per nm²", "note": "C₃H₉Si* + H₂ → C₃H₁₀Si + H*. In r²SCAN+rVV10 that rate is 10^-21.1 s⁻¹. The layer is crowded, in that its weakest molecule gains 0.4 eV less than a lone one in r²SCAN+rVV10. Any one molecule's loss can relieve that, so a fast loss may only thin the layer.", "rev-vdW-DF2": 3.47, "optB88-vdW": 3.53, "HSE06-D3(BJ)": 3.54, "ωB97M-V": 3.68}, {"member": "bare Mo(110)", "note": "C₃H₉Si* + H₂ → C₃H₁₀Si + H*. Another proposed path, which might be lower, came to nothing in DFT. Its saddle is very loose, or another motion's. In r²SCAN+rVV10 that rate is 10^-2.5 s⁻¹. Its cell is the wider one.", "rev-vdW-DF2": 1.68, "optB88-vdW": 1.69}, {"member": "methylated amorphous SiO₂ (a model of SiOCH), with 2.8 Si–CH₃ and 1.4 OH per nm²", "note": "C₃H₉Si* + H₂ → C₃H₁₀Si + H*. In r²SCAN+rVV10 that rate is 10^-22.2 s⁻¹.", "r²SCAN+rVV10": 3.66, "rev-vdW-DF2": 3.6, "optB88-vdW": 3.64, "HSE06-D3(BJ)": 3.66, "ωB97M-V": 3.78}]}]}